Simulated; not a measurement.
{"formula": "PtSiS", "space_group": "P2_13", "property": "electric field gradients and quadrupole couplings", "method": {"name": "r²SCAN", "program": "dft", "known_error": "In our tests on 74 crystals, 83 quadrupole couplings of various elements lay typically 10% from the measured ones, and within 25% four times in five, though small ones can be far off."}, "notes": ["The gradients are for atoms at rest. Vzz is the tensor's principal value of largest size. A coupling is the size of eQVzz/h, for the isotope's tabulated quadrupole moment Q (Stone, IAEA, INDC(NDS)-0833, 2021).", "Spin–orbit coupling is left out, which can move the gradients at and beside Pt. In our tests it moved some heavy elements' by next to nothing, and Bi's in Bi₂Se₃ by over half.", "The remaining notes are on the crystal's structure and ground state.", "The gap in r²SCAN is typically 20 to 30% too narrow, by our tests."], "structure": {"cell": {"a": 5.808}, "sites": [["Pt", "4a", 0.2597, 0.2597, 0.2597], ["Si", "4a", 0.8574, 0.8574, 0.8574], ["S", "4a", 0.6374, 0.6374, 0.6374]], "relaxed_in": "r²SCAN", "starting_structure": "a guess, made by putting other elements into another crystal's structure, and relaxing or resizing it with learned potentials"}, "values": {"sites": {"Pt": {"Vzz_1e21_V_per_m2": null}, "Si": {"Vzz_1e21_V_per_m2": 4.02, "asymmetry": 0.0}, "S": {"Vzz_1e21_V_per_m2": 0.98, "asymmetry": 0.0, "Vzz_axis": "along ⟨111⟩ (towards a neighbouring Si)", "isotope": "33S", "quadrupole_coupling_size_MHz": 1.64, "highest_NQR_line_MHz": 0.822}}}, "ground_state": {"method": "r²SCAN", "program": "dft", "energy_above_hull_meV_per_atom": 36, "magnetic_order": "none"}, "notes_on_the_results": {"notes": ["In 10²¹ V/m², Vzz comes out as −10.3 (asymmetry 0.00) at Pt. That isn't given as a value, since it's what is left of large parts that cancel, on which our codes have disagreed.", "Among the atoms of S, Vzz lies along 4 different directions.", "By Löwdin's projections, S's p orbital along the axis of Vzz holds 1.42 electrons, and the two across it 1.57 each on average. These counts move charge from anions to cations, so they compare only between sites with like neighbours, and to about 0.03 electron. In our tests an imbalance of under 0.2 electron followed the gradient poorly.", "The remaining notes are on the crystal's structure and ground state.", "The crystal lies 36 meV per atom above another structure of this formula, one built by analogy with a form of PtGeS, in space group Pca2_1."]}, "run_times": {"this_property": ["r²SCAN single point with electric field gradients (12 atoms, 250 k-points): 10 s on 4 vCPUs (AMD EPYC).", "r²SCAN single point (12 atoms, 250 k-points): 12 s on 4 vCPUs (AMD EPYC).", "Together these used 88 vCPU-seconds."]}}